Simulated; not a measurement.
{"formula": "PtCu2Zn5", "space_group": "I4/mmm", "property": "relaxed structure and formation energy", "method": {"name": "r²SCAN", "program": "dft", "known_error": "On alloys and other crystals with few anions or none in our tests, it missed measured formation enthalpies by 0.05 eV per atom and volumes by 1.5% on average. Its competing phases and elements may have used one too. Put on one zero, their energies agreed within 0.13 meV per atom in nine of ten, but about one magnetic run in fifty ended in another state."}, "notes": ["A learned potential took the relaxation's first steps, and DFT finished it. No distortion of lower symmetry was looked for, except any that an order of spins or orbitals brings, so the crystal may be unstable against one.", "The values with spin–orbit coupling rest on a further run, with no atom moved. All the others leave it out.", "The hull is built from a list of measured and predicted phases of these elements, in the same method. Most of those were relaxed by a learned potential and then loosely by DFT, which in a few left the potential's cell as it was.", "In our tests the cohesive energies of 22 transition metals missed by 0.4 eV per atom on average, and a compound carries its elements' errors in proportion.", "The states at the Fermi level are averaged over about 0.1 eV.", "A label such as Zn1 counts that element's sites, in the structure's order.", "The formation energy is relative to fcc Pt, fcc Cu and hcp Zn.", "Our list of phases has no other structure of this formula, so none was compared."], "structure": {"cell": {"a": 3.879, "c": 14.054}, "sites": [["Pt", "2a", 0, 0, 0], ["Cu", "4e", 0, 0, 0.2496], ["Zn", "2b", 0, 0, 0.5], ["Zn", "8g", 0, 0.5, 0.1321]], "relaxed_in": "r²SCAN", "before_relaxation": {"source": "a calculated one from the Alexandria database", "space_group": "I4/mmm", "cell": {"a": 3.918, "c": 14.397}, "sites": [["Pt", "2a", 0, 0, 0], ["Cu", "4e", 0, 0, 0.25], ["Zn", "2b", 0, 0, 0.5], ["Zn", "8g", 0, 0.5, 0.1315]]}}, "values": {"formation_energy_eV_per_atom": -0.255, "energy_above_hull_meV_per_atom": 20, "cohesive_energy_eV_per_atom": 2.86, "band_gap_eV": 0.0, "states_at_fermi_level_per_eV_per_atom": 0.25, "unenhanced_sommerfeld_coefficient_mJ_per_K2_per_mol_of_atoms": 0.59, "density_g_per_cm3": 10.2, "volume_Å3_per_atom": 13.21, "magnetic_order": "none", "formation_energy_with_spin_orbit_eV_per_atom": -0.247, "band_gap_with_spin_orbit_eV": 0.0, "states_at_fermi_level_with_spin_orbit_per_eV_per_atom": 0.25, "dimensions_of_bonding": 3, "is_polar": false, "nearest_neighbours_Å": {"Cu–Zn": 2.55, "Pt–Zn": 2.68, "Zn–Zn": 2.68}, "neighbours": {"Pt": "12 Zn (8 at 2.68 and 4 at 2.74 Å) [cuboctahedron]", "Cu": "8 Zn at 2.55 Å and 4 Cu at 2.74 Å [cuboctahedron]", "Zn1": "8 Zn at 2.68 Å and 4 Pt at 2.74 Å [cuboctahedron]", "Zn2": "4 Cu at 2.55 Å, 2 Pt at 2.68 Å and 6 Zn (2 at 2.68 and 4 at 2.74 Å) [cuboctahedron]"}, "shortest_distances_of_other_pairs_Å": {"Pt–Cu": 3.51, "Pt–Pt": 3.88}, "lowest_mixture_of_other_formulas": [{"formula": "PtZn3", "space_group": "I4/mmm", "share_of_atoms": 0.5, "formation_energy_eV_per_atom": -0.441, "structure_is_from": "the Materials Project"}, {"formula": "Cu5Zn8", "space_group": "I-43m", "share_of_atoms": 0.342, "formation_energy_eV_per_atom": -0.126, "structure_is_from": "the Materials Project"}, {"formula": "Cu3Zn", "space_group": "Pm-3m", "share_of_atoms": 0.158, "formation_energy_eV_per_atom": -0.076, "structure_is_by_analogy": true}], "energy_above_that_mixture_meV_per_atom": 20}, "notes_on_the_results": {"notes": ["The relaxed crystal is itself among the listed phases, one from Alexandria.", "No lower state came from starting with parallel or opposed spins."]}, "run_times": {"relaxation_and_ground_state": ["The learned potential PET-MAD, first guess at the structure, which DFT may not use (8 atoms): 17 s on 4 vCPUs (Intel Xeon).", "r²SCAN single point, 9 runs: from 6 s (8 atoms, 392 k-points, light settings) to 16 s (8 atoms, 972 k-points) on 4 vCPUs (AMD EPYC), summing to 95 s.", "r²SCAN single point, 2 runs (16 atoms, spin-polarised, light settings): 12 s (200 k-points) and 19 s (288 k-points) on 16 vCPUs (AMD EPYC).", "r²SCAN relaxation (8 atoms, 400 k-points, 9 steps): 26 s on 4 vCPUs (AMD EPYC).", "r²SCAN relaxation (8 atoms, 972 k-points, 5 steps): 12 s on 16 vCPUs (AMD EPYC).", "r²SCAN single point with band energies (8 atoms, 400 k-points, bands at 184 k-points): 21 s on 4 vCPUs (AMD EPYC).", "r²SCAN single point with density of states (8 atoms, 243 k-points, 1,944-point k-mesh for the density of states): 12 s on 4 vCPUs (AMD EPYC).", "r²SCAN+SOC single point with density of states (8 atoms, 243 k-points, 1,944-point k-mesh for the density of states): 15 s on 16 vCPUs (AMD EPYC).", "Together these used 27 vCPU-minutes."]}}